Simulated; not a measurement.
{"series": "added HX (4.4 per nm², or 3 for each (1×1) cell of the unreconstructed face), on a rearranged form of hydroxylated β-Ga₂O₃(010), with terminal OH and bridging OH", "what_changes": "the halogen X", "about": "These values are gathered from the members' own records, and the series may have further members that aren't given here. A pair of members is compared in the methods that have both. The methods disagree on it if two put it in opposite orders, each by more than any stated margin, and it's otherwise too close to tell if one is within that margin. Signs are counted likewise. A percentage is null where the mean size is within the margin. Agreement between methods doesn't show that they're right.", "quantities": [{"quantity": "the mean energy of HX(g) → HX(surface, split or whole), in eV", "methods_and_checks": ["r²SCAN+rVV10, on the lowest structures that a search on learned potentials and DFT's relaxations found. A mean or a change counts from the starting surface. RPBE, rev-vdW-DF2 and HSE06 are single points on the r²SCAN+rVV10 structures and lattice, and of those only rev-vdW-DF2 has dispersion. The cell keeps the untreated lattice, so a modified layer can be strained. Energies have no zero-point, thermal or spin–orbit terms, and none is a barrier. These values haven't been checked against measurements. The starting surface is a rearranged form, which a search with nothing added found below the surface as it was first made."], "members": [{"member": "F", "note": "Back bonds broken in the cell: 15 (5 of them to the starting surface's bridging OH, NHₓ or F). Added atoms that lie beneath a neighbour, other than H on N, O or a halogen: 0. Atoms other than H, N, O, S and halogens that lie over 1.2 Å from the starting places that they best match: 7 Ga (up to 1.9 Å). Still whole: 0 of the 6 HF. New bonds among the surface's own atoms: 7 Ga–O. These changes count from the rearranged start. Of the back bonds of the surface as it was first made it breaks fewer (none), so some may only undo that rearrangement. New bonds to the starting surface's terminal groups aren't counted, though those can take part. Formed, and still on the surface: 3 H₂O (1 bonded to an atom of the surface).", "r²SCAN+rVV10": -1.22, "RPBE": -0.77, "rev-vdW-DF2": -1.08, "HSE06": -0.98}, {"member": "Cl", "note": "Back bonds broken in the cell: 4. Added atoms that lie beneath a neighbour, other than H on N, O or a halogen: 0. Atoms other than H, N, O, S and halogens that lie over 1.2 Å from the starting places that they best match: 2 Ga (up to 4.1 Å; 1 lifted by over 1.5 Å, and at most 3.2). Still whole: 0 of the 6 HCl. New bonds among the surface's own atoms: 2 Ga–O. New bonds to the starting surface's terminal groups aren't counted, though those can take part. Formed, and still on the surface: 2 H₂O.", "r²SCAN+rVV10": -1.17, "RPBE": -0.71, "rev-vdW-DF2": -1.06, "HSE06": -0.97}], "agreement": {"margin": 0.03, "all methods": {"on_each_member's_sign": {"agree": 2, "disagree": 0}, "on_each_pair's_order": {"agree": 0, "disagree": 0, "too_close_to_tell": 1}}, "RPBE against r²SCAN+rVV10": {"on_each_member's_sign": {"agree": 2, "disagree": 0}, "on_each_pair's_order": {"agree": 1, "disagree": 0}, "mean_difference": 0.455, "mean_absolute_difference_as_percent_of_the_mean_size": 38.1, "mean_absolute_difference_in_changes_between_members_as_percent_of_their_mean_size": 20.0}, "rev-vdW-DF2 against r²SCAN+rVV10": {"on_each_member's_sign": {"agree": 2, "disagree": 0}, "on_each_pair's_order": {"agree": 0, "disagree": 0, "too_close_to_tell": 1}, "mean_difference": 0.125, "mean_absolute_difference_as_percent_of_the_mean_size": 10.5, "mean_absolute_difference_in_changes_between_members_as_percent_of_their_mean_size": 60.0}, "HSE06 against r²SCAN+rVV10": {"on_each_member's_sign": {"agree": 2, "disagree": 0}, "on_each_pair's_order": {"agree": 0, "disagree": 0, "too_close_to_tell": 1}, "mean_difference": 0.22, "mean_absolute_difference_as_percent_of_the_mean_size": 18.4, "mean_absolute_difference_in_changes_between_members_as_percent_of_their_mean_size": 80.0}}}, {"quantity": "the rise of the vacuum level over the slab's inside, in eV", "methods_and_checks": ["r²SCAN+rVV10, on the lowest structures that a search on learned potentials and DFT's relaxations found. A mean or a change counts from the starting surface. RPBE, rev-vdW-DF2 and HSE06 are single points on the r²SCAN+rVV10 structures and lattice, and of those only rev-vdW-DF2 has dispersion. The cell keeps the untreated lattice, so a modified layer can be strained. Energies have no zero-point, thermal or spin–orbit terms, and none is a barrier. These values haven't been checked against measurements. The starting surface is a rearranged form, which a search with nothing added found below the surface as it was first made. A rebuilt layer's shift of levels depends on the structure that its search ended in, which all the methods share. In 76 such layers a second search moved it by a mean 22% (0.24 eV) in r²SCAN+rVV10, and by up to 2 eV, with a change of sign. It moved 78 plain overlayers' shifts by a mean 4%, and seven of those by 0.05 to 0.5 eV."], "members": [{"member": "F", "r²SCAN+rVV10": 0.74, "RPBE": 0.73, "rev-vdW-DF2": 0.71, "HSE06": 0.79}, {"member": "Cl", "r²SCAN+rVV10": 1.25, "RPBE": 1.27, "rev-vdW-DF2": 1.18, "HSE06": 1.29}], "agreement": {"margin": 0.03, "all methods": {"on_each_member's_sign": {"agree": 2, "disagree": 0}, "on_each_pair's_order": {"agree": 1, "disagree": 0}}, "RPBE against r²SCAN+rVV10": {"on_each_member's_sign": {"agree": 2, "disagree": 0}, "on_each_pair's_order": {"agree": 1, "disagree": 0}, "mean_difference": 0.005, "mean_absolute_difference_as_percent_of_the_mean_size": 1.5, "mean_absolute_difference_in_changes_between_members_as_percent_of_their_mean_size": 5.9}, "rev-vdW-DF2 against r²SCAN+rVV10": {"on_each_member's_sign": {"agree": 2, "disagree": 0}, "on_each_pair's_order": {"agree": 1, "disagree": 0}, "mean_difference": -0.05, "mean_absolute_difference_as_percent_of_the_mean_size": 5.0, "mean_absolute_difference_in_changes_between_members_as_percent_of_their_mean_size": 7.8}, "HSE06 against r²SCAN+rVV10": {"on_each_member's_sign": {"agree": 2, "disagree": 0}, "on_each_pair's_order": {"agree": 1, "disagree": 0}, "mean_difference": 0.045, "mean_absolute_difference_as_percent_of_the_mean_size": 4.5, "mean_absolute_difference_in_changes_between_members_as_percent_of_their_mean_size": 2.0}}}, {"quantity": "the energy to take off GaX₃(g), in eV", "methods_and_checks": ["r²SCAN+rVV10. Each value is one local removal from the lowest structure that a search found, with ligands from within 5 Å. What stays behind was only relaxed, so a value is an upper bound, and can jump by several eV between members with the atom that was within reach and how well its hole heals. All the methods share those structures, so their agreement doesn't make such a jump a trend in etching. None has been checked against a measurement. RPBE, rev-vdW-DF2 and HSE06 are single points on the r²SCAN+rVV10 structures and lattice, and of those only rev-vdW-DF2 has dispersion. The cell keeps the untreated lattice, so a modified layer can be strained. Energies have no zero-point, thermal or spin–orbit terms, and none is a barrier."], "members": [{"member": "F", "note": "Bonds cut: 5 Ga–O and 2 Ga–F. It had 1 of its 3 ligands, and took 2 from other atoms.", "r²SCAN+rVV10": 5.96, "RPBE": 3.07, "rev-vdW-DF2": 5.03, "HSE06": 4.65}, {"member": "Cl", "note": "Bonds cut: 1 Ga–O. It had 3 of its 3 ligands already.", "r²SCAN+rVV10": 3.04, "RPBE": 1.48, "rev-vdW-DF2": 2.59, "HSE06": 2.37}], "agreement": {"margin": 0.03, "all methods": {"on_each_member's_sign": {"agree": 2, "disagree": 0}, "on_each_pair's_order": {"agree": 1, "disagree": 0}}, "RPBE against r²SCAN+rVV10": {"on_each_member's_sign": {"agree": 2, "disagree": 0}, "on_each_pair's_order": {"agree": 1, "disagree": 0}, "mean_difference": -2.23, "mean_absolute_difference_as_percent_of_the_mean_size": 49.4, "mean_absolute_difference_in_changes_between_members_as_percent_of_their_mean_size": 45.5}, "rev-vdW-DF2 against r²SCAN+rVV10": {"on_each_member's_sign": {"agree": 2, "disagree": 0}, "on_each_pair's_order": {"agree": 1, "disagree": 0}, "mean_difference": -0.69, "mean_absolute_difference_as_percent_of_the_mean_size": 15.3, "mean_absolute_difference_in_changes_between_members_as_percent_of_their_mean_size": 16.4}, "HSE06 against r²SCAN+rVV10": {"on_each_member's_sign": {"agree": 2, "disagree": 0}, "on_each_pair's_order": {"agree": 1, "disagree": 0}, "mean_difference": -0.99, "mean_absolute_difference_as_percent_of_the_mean_size": 22.0, "mean_absolute_difference_in_changes_between_members_as_percent_of_their_mean_size": 21.9}}}, {"quantity": "the energy to take off H₂O(g), in eV", "methods_and_checks": ["r²SCAN+rVV10. Each value is one local removal from the lowest structure that a search found, with ligands from within 5 Å. What stays behind was only relaxed, so a value is an upper bound, and can jump by several eV between members with the atom that was within reach and how well its hole heals. All the methods share those structures, so their agreement doesn't make such a jump a trend in etching. None has been checked against a measurement. RPBE, rev-vdW-DF2 and HSE06 are single points on the r²SCAN+rVV10 structures and lattice, and of those only rev-vdW-DF2 has dispersion. The cell keeps the untreated lattice, so a modified layer can be strained. Energies have no zero-point, thermal or spin–orbit terms, and none is a barrier."], "members": [{"member": "F", "note": "Bonds cut: none. It had 2 of its 2 ligands already.", "r²SCAN+rVV10": 0.96, "RPBE": 0.57, "rev-vdW-DF2": 0.89, "HSE06": 0.76}, {"member": "Cl", "note": "Bonds cut: none. It had 2 of its 2 ligands already.", "r²SCAN+rVV10": 0.73, "RPBE": 0.2, "rev-vdW-DF2": 0.62, "HSE06": 0.51}], "agreement": {"margin": 0.03, "all methods": {"on_each_member's_sign": {"agree": 2, "disagree": 0}, "on_each_pair's_order": {"agree": 1, "disagree": 0}}, "RPBE against r²SCAN+rVV10": {"on_each_member's_sign": {"agree": 2, "disagree": 0}, "on_each_pair's_order": {"agree": 1, "disagree": 0}, "mean_difference": -0.46, "mean_absolute_difference_as_percent_of_the_mean_size": 54.4, "mean_absolute_difference_in_changes_between_members_as_percent_of_their_mean_size": 60.9}, "rev-vdW-DF2 against r²SCAN+rVV10": {"on_each_member's_sign": {"agree": 2, "disagree": 0}, "on_each_pair's_order": {"agree": 1, "disagree": 0}, "mean_difference": -0.09, "mean_absolute_difference_as_percent_of_the_mean_size": 10.7, "mean_absolute_difference_in_changes_between_members_as_percent_of_their_mean_size": 17.4}, "HSE06 against r²SCAN+rVV10": {"on_each_member's_sign": {"agree": 2, "disagree": 0}, "on_each_pair's_order": {"agree": 1, "disagree": 0}, "mean_difference": -0.21, "mean_absolute_difference_as_percent_of_the_mean_size": 24.9, "mean_absolute_difference_in_changes_between_members_as_percent_of_their_mean_size": 8.7}}}]}